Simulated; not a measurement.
{"formula": "Y4SnAsTe2", "space_group": "P2/m", "property": "Mössbauer parameters", "of": {"nucleus": "119Sn"}, "method": {"name": "r²SCAN+rVV10", "program": "dft", "known_error": "In our tests its isomer shifts missed 27 measured ones by 0.12 mm/s on average, and its splittings were typically a quarter off, and too large for tin(II)."}, "notes": ["The parameters are for atoms at rest. Velocities are for the γ ray of 23.87 keV. The splitting has the sign of eQVzz, for the excited level's tabulated quadrupole moment Q of −132 mb (Stone, IAEA, INDC(NDS)-0833, 2021).", "The isomer shift is against CaSnO₃ or SnO₂, from the density at the nucleus by a straight line that is fitted to the measured shifts of 27 sites. How well it ranks similar crystals hasn't been tested.", "Spin–orbit coupling is left out, which can move the gradients at and beside Sn and Te. In our tests it moved some heavy elements' by next to nothing, and Bi's in Bi₂Se₃ by over half."], "values": {"sites": {"Sn": {"isomer_shift_mm_per_s": 1.87, "quadrupole_splitting_mm_per_s": -0.1, "Vzz_1e21_V_per_m2": 1.22, "asymmetry": 0.26, "Vzz_axis": "at 70° to its shortest bond (to Y)"}}}, "structure": {"cell": {"a": 7.441, "b": 4.287, "c": 7.505, "beta": 109.34}, "sites": [["Y", "2m", 0.2643, 0, 0.7756], ["Y", "2n", 0.2506, 0.5, 0.2307], ["Sn", "1a", 0, 0, 0], ["As", "1e", 0.5, 0.5, 0], ["Te", "1f", 0, 0.5, 0.5], ["Te", "1g", 0.5, 0, 0.5]], "relaxed_in": "r²SCAN+rVV10", "starting_structure": "a calculated one from the Alexandria database"}, "ground_state": {"method": "r²SCAN+rVV10", "program": "dft", "energy_above_hull_meV_per_atom": 16, "magnetic_order": "none"}, "notes_on_the_results": {"notes": ["By Löwdin's projections, Sn's valence shell holds 1.35 s and 3.41 p electrons, of which the p orbital along the axis of Vzz holds 1.15 electrons, and the two across it 1.13 each on average. These counts move charge from anions to cations, so they compare only between sites with like neighbours, and to about 0.03 electron. In our tests an imbalance of under 0.2 electron followed the gradient poorly. In a few test crystals an s electron was worth about +3.6 mm/s of shift, and a p electron −0.4."]}, "run_times": {"this_property": ["r²SCAN+rVV10 single point with electric field gradients, 2 runs (8 atoms): 21 s (864 k-points) and 43 s (1,760 k-points) on 16 vCPUs (AMD EPYC).", "r²SCAN+rVV10 single point (8 atoms, 384 k-points): 16 s on 16 vCPUs (AMD EPYC).", "Together these used 21 vCPU-minutes."]}}